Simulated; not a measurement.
{"formula": "Tl3AgMn2Cl9", "space_group": "P-3m1", "property": "electric field gradients and quadrupole couplings", "method": {"name": "r²SCAN+U+rVV10 (U = 1.7 eV on Mn)", "program": "dft", "known_error": "In our tests on 74 crystals, none a known magnet or with a U, 83 quadrupole couplings lay typically 10% from the measured ones, but small ones can be far off, and in four salts with nearly degenerate d orbitals Fe's Mössbauer splittings were mostly 1.6 to 3 times too large."}, "notes": ["The gradients are for atoms at rest. Vzz is the tensor's principal value of largest size. A coupling is the size of eQVzz/h, for the isotope's tabulated quadrupole moment Q (Stone, IAEA, INDC(NDS)-0833, 2021). A site's number counts its element's sites in the structure's order.", "Spin–orbit coupling is left out, which can move the gradients at and beside Tl. In our tests it moved some heavy elements' by next to nothing, and Bi's in Bi₂Se₃ by over half.", "We haven't compared a gradient at Tl1 and Tl2 with measurement, so the known error doesn't cover it.", "The gradients are those of the magnetic state, whose order, uneven filling of the orbitals or slight distortion can give a site a gradient or an asymmetry that the structure's symmetry forbids. Where it makes a site's atoms differ, the largest is given. An NQR line leaves out the hyperfine field of that order, which would split it.", "The remaining notes are on the crystal's structure and ground state.", "r²SCAN+U+rVV10 can choose the wrong magnetic order, or give one to a crystal that really has none."], "caution": "The crystal's structure or ground state is in some doubt; see the notes after the results.", "structure": {"cell": {"a": 7.056, "c": 8.664}, "sites": [["Tl", "1a", 0, 0, 0], ["Tl", "2d", "1/3", "2/3", 0.346], ["Ag", "1b", 0, 0, 0.5], ["Mn", "2d", "1/3", "2/3", 0.8349], ["Cl", "3e", 0.5, 0, 0], ["Cl", "6i", 0.171, 0.829, 0.674]], "relaxed_in": "r²SCAN+U+rVV10 (U = 1.7 eV on Mn)", "starting_structure": "a calculated one from the Alexandria database"}, "values": {"sites": {"Tl1": {"Vzz_1e21_V_per_m2": -0.7, "asymmetry": 0.0}, "Tl2": {"Vzz_1e21_V_per_m2": 0.2, "asymmetry": 0.0}, "Ag": {"Vzz_1e21_V_per_m2": -0.18, "asymmetry": 0.0}, "Mn": {"Vzz_1e21_V_per_m2": 0.09, "asymmetry": 0.0, "isotope": "55Mn", "quadrupole_coupling_size_MHz": 0.756, "highest_NQR_line_MHz": 0.227}, "Cl1": {"Vzz_1e21_V_per_m2": 11.8, "asymmetry": 0.05, "Vzz_axis": "towards a neighbouring Mn", "isotope": "35Cl", "quadrupole_coupling_size_MHz": 23.3, "highest_NQR_line_MHz": 11.6}, "Cl2": {"Vzz_1e21_V_per_m2": 12.4, "asymmetry": 0.03, "Vzz_axis": "along its bonds to Ag and Mn", "isotope": "35Cl", "quadrupole_coupling_size_MHz": 24.4, "highest_NQR_line_MHz": 12.2}}}, "ground_state": {"method": "r²SCAN+U+rVV10", "program": "dft", "energy_above_hull_meV_per_atom": 17, "magnetic_order": "ferromagnetic"}, "notes_on_the_results": {"notes": ["By Löwdin's projections, Cl1's p orbital along the axis of Vzz holds 1.77 electrons, and the two across it 1.90 each on average; Cl2's p orbital along the axis of Vzz holds 1.75 electrons, and the two across it 1.89 each on average. These counts move charge from anions to cations, so they compare only between sites with like neighbours, and to about 0.03 electron. In our tests an imbalance of under 0.2 electron followed the gradient poorly.", "At Tl1, Tl2, Ag and Mn, a coarser mesh of k-points may change the gradient by up to a quarter, or by 0.04 × 10²¹ V/m² where it is small.", "The remaining notes are on the crystal's structure and ground state.", "The electrons with a U may settle in several states, and this is the lowest that a search found in this cell.", "The ground state's Fermi level lies about 0.6 eV below a gap of about 2.7 eV, with 1 hole between them for every 15 atoms.", "The crystal comes out as a metal with its U, which suits insulators: a U favours moments, and an order of charges or orbitals that would open a gap can be missed."]}, "run_times": {"this_property": ["r²SCAN+U+rVV10 single point with electric field gradients, 2 runs (15 atoms, spin-polarised): 44 s (288 k-points) and 93 s (486 k-points) on 16 vCPUs (Intel Xeon).", "r²SCAN+U+rVV10 single point (15 atoms, 288 k-points, spin-polarised): 55 s on 16 vCPUs (Intel Xeon).", "Together these used 51 vCPU-minutes."]}}